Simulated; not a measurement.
{"formula": "Al2TeO6", "space_group": "P321", "property": "spin–orbit splittings at the band edges", "method": {"name": "r²SCAN with spin–orbit coupling", "program": "dft", "known_error": "In our tests on 11 semiconductors with no atom heavier than tellurium, r²SCAN's split-off energies were typically 5% under the measured ones (in Carrier and Wei, arXiv:cond-mat/0403409), while its gaps are usually too narrow, and its spin splittings have had only one test against measurement (Sakano et al., arXiv:1205.3005)."}, "notes": ["The bands, and so the gap, were made self-consistent with spin–orbit coupling, with no atom moved.", "The remaining notes are on the crystal's structure and ground state.", "The gap in r²SCAN is typically 20 to 30% too narrow, by our tests."], "structure": {"cell": {"a": 8.297, "c": 4.35}, "sites": [["Al", "3e", 0.3576, 0, 0], ["Al", "3f", 0.6928, 0, 0.5], ["Te", "1a", 0, 0, 0], ["Te", "2d", "1/3", "2/3", 0.4903], ["O", "6g", 0.1028, 0.2245, 0.2329], ["O", "6g", 0.1092, 0.5703, 0.2541], ["O", "6g", 0.2174, 0.4418, 0.7274]], "relaxed_in": "r²SCAN", "starting_structure": "a guess, made by putting other elements into another crystal's structure, and relaxing or resizing it with learned potentials"}, "values": {"r²SCAN_gap_without_the_coupling_eV": 3.9, "r²SCAN_gap_with_the_coupling_eV": 3.9, "valence_top_at": "A", "conduction_bottom_at": "Γ", "valence_spin_splitting_meV": 0, "conduction_spin_splitting_meV": 0, "conduction_spin_splitting_coefficient_α_eV_Å": "under 0.05"}, "ground_state": {"method": "r²SCAN", "program": "dft", "energy_above_hull_meV_per_atom": 66, "magnetic_order": "none"}, "notes_on_the_results": {"notes": ["Without the coupling, neither edge is a threefold level that lies clear of the other bands, so no split-off energy is given.", "Spins at the valence edge: the band's two branches lie within 1 meV of each other. At A the level is fourfold, or nearly, so no one linear coefficient describes it.", "Spins at the conduction edge: the band's two branches lie within 1 meV of each other. Near Γ they have no splitting that is linear in k, or one with a coefficient under 0.05 eV Å.", "The remaining notes are on the crystal's structure and ground state.", "The crystal lies 66 meV per atom above another structure of this formula, one built by analogy with a form of Ga₂TeO₆, in space group P4_2/mnm."]}, "run_times": {"this_property": ["r²SCAN+SOC single point with band energies (27 atoms, 36 k-points, with a search for the band edges over many further k-points): 43 s on 16 vCPUs (AMD EPYC)."]}}